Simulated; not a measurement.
{"formula": "C20H14CdN16S2", "space_group": "P-1", "property": "spin–orbit splittings at the band edges", "method": {"name": "r²SCAN with spin–orbit coupling", "program": "dft", "known_error": "In our tests on 11 semiconductors with no atom heavier than tellurium, r²SCAN's split-off energies were typically 5% under the measured ones (in Carrier and Wei, arXiv:cond-mat/0403409), while its gaps are usually too narrow, and its spin splittings have had only one test against measurement (Sakano et al., arXiv:1205.3005)."}, "notes": ["The bands, and so the gap, were made self-consistent with spin–orbit coupling, with no atom moved.", "The crystal has an inversion, which with time reversal keeps every level twofold, so no band's spins are split.", "Coordinates of k are in the reciprocal axes of the conventional cell.", "The remaining notes are on the crystal's structure and ground state.", "The gap in r²SCAN+rVV10 is typically 20 to 30% too narrow, by our tests."], "structure": {"cell": {"a": 7.486, "b": 8.947, "c": 9.876, "alpha": 70.99, "beta": 89.02, "gamma": 66.62}, "sites": [["Cd", "1a", 0, 0, 0], ["C", "2i", 0.0534, 0.6865, 0.8547], ["C", "2i", 0.1886, 0.5929, 0.4319], ["C", "2i", 0.2499, 0.924, 0.5627], ["C", "2i", 0.2804, 1.0099, 0.4255], ["C", "2i", 0.3179, 0.6143, 0.2319], ["C", "2i", 0.3438, 0.0888, 0.8211], ["C", "2i", 0.3735, 0.7511, 0.6357], ["C", "2i", 0.4208, 0.1637, 0.1454], ["C", "2i", 0.4363, 0.9151, 0.3668], ["C", "2i", 0.4768, 0.3285, 0.4354], ["N", "2i", 0.0412, 0.8066, 0.8849], ["N", "2i", 0.0834, 0.7475, 0.3402], ["N", "2i", 0.1654, 0.7603, 0.2134], ["N", "2i", 0.3155, 0.9762, 0.9318], ["N", "2i", 0.3395, 0.5033, 0.3694], ["N", "2i", 0.4456, 0.2508, 0.5669], ["N", "2i", 0.4653, 0.8145, 0.9534], ["N", "2i", 0.5089, 0.0076, 0.7671], ["H", "2i", 0.1319, 0.9934, 0.6141], ["H", "2i", 0.1655, 0.5414, 0.5426], ["H", "2i", 0.1881, 0.1458, 0.369], ["H", "2i", 0.2538, 0.2257, 0.7764], ["H", "2i", 0.2898, 0.2656, 0.1577], ["H", "2i", 0.3529, 0.6835, 0.7431], ["H", "2i", 0.4126, 0.5891, 0.1508], ["S", "2i", 0.0597, 0.5281, 0.8058]], "relaxed_in": "r²SCAN+rVV10", "starting_structure": "a measured one from the Crystallography Open Database"}, "values": {"r²SCAN_gap_without_the_coupling_eV": 2.84, "r²SCAN_gap_with_the_coupling_eV": 2.84, "valence_top_at": "zone-boundary point k = (0, 0.5, 0.5)", "conduction_bottom_at": "near k = (−0.21, 0.17, 0.12)", "valence_spin_splitting_meV": 0, "valence_spin_splitting_coefficient_α_eV_Å": 0, "conduction_spin_splitting_meV": 0, "conduction_spin_splitting_coefficient_α_eV_Å": 0}, "ground_state": {"method": "r²SCAN+rVV10", "program": "dft", "energy_above_hull_meV_per_atom": 261, "magnetic_order": "none"}, "notes_on_the_results": {"notes": ["Without the coupling, neither edge is a threefold level that lies clear of the other bands, so no split-off energy is given.", "The remaining notes are on the crystal's structure and ground state.", "Its volume ends 5% smaller than in the measured structure from which it began. The calculation leaves out thermal and zero-point expansion."]}, "run_times": {"this_property": ["r²SCAN single point, 2 runs (53 atoms): 8 s (18 k-points) and 19 s (72 k-points) on 16 vCPUs (AMD EPYC).", "r²SCAN single point with band energies, 2 runs (53 atoms, 18 k-points): 17 s (bands at 46 k-points) and 29 s (bands at 108 k-points) on 16 vCPUs (AMD EPYC).", "r²SCAN+SOC single point with band energies (53 atoms, 18 k-points, with a search for the band edges over many further k-points): 37 s on 16 vCPUs (AMD EPYC).", "Together these used 29 vCPU-minutes."]}}